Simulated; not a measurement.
{"formula": "Rb2LiCaF6", "space_group": "P4/mmm", "property": "magnetic ground state among collinear orders", "method": {"name": "r²SCAN", "program": "dft", "known_error": "On oxides and halides that come out as metals without a U in our tests, it told rightly whether a magnet has a net moment or is an antiferromagnet in 25 of 44, and gave moments to 32 of 38 that have no magnetic order. Its competing phases and elements may have used any of our builds. Put on one zero, their energies agreed within 0.13 meV per atom in nine of ten, but about one magnetic run in fifty ended in another state."}, "notes": ["The moments are spins alone, and a site's is that within a sphere whose radius is about 0.4 of its atom's shortest bond.", "A label such as F2 counts that element's sites, in the structure's order.", "r²SCAN can give a metal moments that are too large, or that the real one lacks, and can choose the wrong order."], "caution": "Some of these results are doubtful; see the notes after them.", "values": {"magnetic_order": "ferromagnetic", "kind_of_order_is_decided_in_this_method": false, "net_moment_μB_per_formula_unit": 1.0, "magnetisation_T": 0.074, "site_moments_μB": {"F2": 0.33, "F3": 0.15}, "spin_polarisation_at_fermi_level_percent": -100, "whole_band_gap_of_the_insulating_spin_eV": 8.22, "list_of_orders": [{"order": "parallel spins", "energy_meV_per_magnetic_atom": 0}, {"order": "spins opposed in none of the F2–F2 pairs at 3.09 Å and all at 8.26 Å", "energy_meV_per_magnetic_atom": 0.2}, {"order": "spins opposed in half of the F2–F2 pairs at 3.09 Å and all at 8.26 Å", "energy_meV_per_magnetic_atom": 3.6}, {"order": "spins opposed in all of the F2–F2 pairs at 3.09 Å and all at 8.26 Å", "energy_meV_per_magnetic_atom": 6.8}]}, "structure": {"cell": {"a": 4.374, "c": 8.26}, "sites": [["Rb", "2g", 0, 0, 0.2318], ["Li", "1c", 0.5, 0.5, 0], ["Ca", "1d", 0.5, 0.5, 0.5], ["F", "2e", 0, 0.5, 0.5], ["F", "2f", 0, 0.5, 0], ["F", "2h", 0.5, 0.5, 0.2264]], "relaxed_in": "r²SCAN", "starting_structure": "a calculated one from the Alexandria database"}, "ground_state": {"method": "r²SCAN", "program": "dft", "energy_above_hull_meV_per_atom": 74}, "notes_on_the_results": {"notes": ["By their coarse meshes of k-points, the list's energies can be several meV off.", "The polarisation is averaged over about 0.1 eV, and is negative since it favours the minority spin.", "The magnetic order is undecided, since the lowest states are too close to rank with confidence. One of them has opposed spins and no net moment, and the values are for another.", "This is the lowest state found from ten collinear starts. The list's distances and energies, per magnetic atom, are from rougher runs with fewer k-points, on the structure relaxed from parallel spins. With the full k-points, and relaxed only where that promised a gain, the best other state lies 0.1 meV per magnetic atom higher. The list leaves out further states, from +6.9 up. The atoms that count as magnetic here are 1/3 of the F.", "It is a half-metal, with its gap in the majority spin. The crystal's carriers and moments are those of holes in its anions' p bands. A functional without exact exchange spreads such holes too far, and so can a hybrid on the same symmetric structure. A real crystal would probably trap them, on single anions or in bonds between two, and not be a magnetic metal."]}}